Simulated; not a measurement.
{"formula": "PaHS2", "space_group": "R3m", "property": "refractive index and optical absorption", "method": {"name": "r²SCAN+rVV10 by independent particles, moved to HSE06's gap, without excitons, local fields, phonons or spin–orbit coupling", "program": "dft", "known_error": "In our tests on 54 crystals with direct gaps over 1.2 eV, it missed the refractive index measured below the gap by 3% on average, while Abbe numbers were about a quarter too high, and absorption near the edge was often only half the measured."}, "notes": ["Local fields would lower the index and the absorption most for light polarised perpendicular to its layers. In our tests on four layered semiconductors, that index less the one within the layers was 0.2 to 0.6 too high, so a large birefringence may be half the real one, and a small one many times too small or of the wrong sign. If p, d or f levels of Pa form a band edge, spin–orbit coupling mixes them, which can brighten a weak or forbidden transition, though not one that parity forbids, and can shrink the spread between polarisations. r²SCAN+rVV10 misplaces the f levels of Pa, so the transitions from or to them are unreliable.", "The onsets share the error of HSE06's gap. In our three tests on gaps that end in an empty f level, HSE06 without spin–orbit coupling lay 0 to 1.1 eV above the measured optical gap.", "Coordinates of k are in the reciprocal axes of the conventional cell.", "The remaining notes are on the crystal's structure and ground state.", "Few compounds of Pa have been made, so a missing competing phase is likelier than usual.", "The gap in r²SCAN+rVV10 is typically 20 to 30% too narrow, by our tests.", "With spin–orbit coupling a gap in r²SCAN+rVV10 is usually too narrow, so it needn't be nearer the real one than the gap without."], "caution": "Some of these results are doubtful; see the notes after them.", "values": {"refractive_index_at_long_wavelengths": 2.81, "electronic_permittivity": 7.9, "refractive_index_at_589_nm": 3.15, "refractive_index_at_589_nm_by_polarisation": {"across c": 3.31, "along c": 2.82}, "birefringence_at_long_wavelengths": 0.352, "birefringence_at_589_nm": 0.488, "abbe_number": null, "onset_of_direct_absorption_at_1_per_μm_eV": 2.68, "onset_above_band_gap_eV": 0.37, "onset_of_direct_absorption_at_10_per_μm_eV": 2.94, "direct_absorption_at_589_nm_per_μm": 0, "efficiency_of_an_ideal_solar_cell_0.5_μm_thick_by_direct_absorption_percent": 7.9}, "structure": {"cell": {"a": 3.797, "c": 18.799}, "sites": [["Pa", "3a", 0, 0, 0], ["H", "3a", 0, 0, 0.3334], ["S", "3a", 0, 0, 0.5797], ["S", "3a", 0, 0, 0.7537]], "relaxed_in": "r²SCAN+rVV10", "starting_structure": "a calculated one from the Alexandria database"}, "ground_state": {"method": "r²SCAN+rVV10", "program": "dft", "energy_above_hull_meV_per_atom": 11, "magnetic_order": "none"}, "notes_on_the_results": {"notes": ["Every transition is moved up by 0.80 eV, which makes the least direct gap 2.61 eV, as in HSE06. The band gap in HSE06 is 2.30 eV, and without phonons nothing is absorbed between the two.", "The transition across r²SCAN+rVV10's least direct gap, at a point near k = (0.28, 0.28, 1.5), is weak: its Kane energy 2|p|²/m is 0.06 eV, as a mean over polarisations (0.01 across c and 0.15 along c). No transition at that point up to 3.0 eV higher has a mean Kane energy of 1 eV.", "Some polarisation reaches 1 per μm at 2.62 eV, and at 2.77 eV all of them do, a spread of 0.15 eV. By axis, it is first reached at 2.77 eV across c and 2.62 eV along c.", "Up to 10 eV, the mean ε₂, smoothed by 0.1 eV, has peaks of 16 at 3.5 eV and 11 at 8.8 eV.", "The mean index rises by 0.4150 from 656 to 486 nm, for an Abbe number of 5.2, which doesn't count, since the crystal absorbs at or near those wavelengths.", "Sunlight (AM1.5G) offers 8.9 mA/cm² above the band gap of 2.30 eV, of which a film 500 nm thick on a mirror, with no reflection at its front, absorbs 4.3 by direct transitions. With only the radiative loss of a perfect absorber with that gap, a film's efficiency would be 7.9%. With so indirect a gap a real film also absorbs with a phonon's help, as silicon does, and could be far more efficient.", "Spin–orbit coupling, which is left out, narrows the least direct gap by 0.22 eV, and may move the onsets by as much."]}, "run_times": {"this_property": ["HSE06 single point with band energies (4 atoms, 108 k-points, bands at 6 k-points): 28 s on 16 vCPUs (AMD EPYC).", "r²SCAN+rVV10 single point with independent-particle optics (4 atoms, 242 k-points, 121-point k-mesh for the optics, 41 bands, k·p interpolation between the k-points): 15 s on 4 vCPUs (Intel Xeon).", "r²SCAN+rVV10 single point with independent-particle optics (4 atoms, 242 k-points, 1 k-point for the optics, 20 empty bands): 13 s on 4 vCPUs (Intel Xeon).", "Together these used 9.3 vCPU-minutes."]}}